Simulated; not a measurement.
{"formula": "Cu2ZrS3", "space_group": "P2_1/m", "property": "spin–orbit splittings at the band edges", "method": {"name": "r²SCAN with spin–orbit coupling", "program": "dft", "known_error": "In our tests on 11 semiconductors with no atom heavier than tellurium, r²SCAN's split-off energies were typically 5% under the measured ones (in Carrier and Wei, arXiv:cond-mat/0403409), while its gaps are usually too narrow, and its spin splittings have had only one test against measurement (Sakano et al., arXiv:1205.3005)."}, "notes": ["The bands, and so the gap, were made self-consistent with spin–orbit coupling, with no atom moved.", "The crystal has an inversion, which with time reversal keeps every level twofold, so no band's spins are split.", "Coordinates of k are in the reciprocal axes of the conventional cell.", "The remaining notes are on the crystal's structure and ground state.", "r²SCAN+rVV10 puts Cu's and Ag's filled d levels too high, so such a compound's gap is typically 0.6 to 1.1 eV too narrow, and can close."], "structure": {"cell": {"a": 6.589, "b": 3.65, "c": 9.641, "beta": 97.35}, "sites": [["Cu", "2e", 0.0805, 0.25, 0.412], ["Cu", "2e", 0.5915, 0.25, 0.0816], ["Zr", "2e", 0.2506, 0.25, 0.7018], ["S", "2e", 0.58, 0.25, 0.8387], ["S", "2e", 0.7304, 0.25, 0.4971], ["S", "2e", 0.9351, 0.25, 0.1793]], "relaxed_in": "r²SCAN+rVV10", "starting_structure": "a calculated one from the Alexandria database"}, "values": {"r²SCAN_gap_without_the_coupling_eV": 0.7, "r²SCAN_gap_with_the_coupling_eV": 0.7, "valence_top_at": "zone-boundary point k = (0.5, 0, 0)", "conduction_bottom_at": "near k = (0.1, 0, −0.44)", "valence_spin_splitting_meV": 0, "valence_spin_splitting_coefficient_α_eV_Å": 0, "conduction_spin_splitting_meV": 0, "conduction_spin_splitting_coefficient_α_eV_Å": 0}, "ground_state": {"method": "r²SCAN+rVV10", "program": "dft", "energy_above_hull_meV_per_atom": 85, "magnetic_order": "none"}, "notes_on_the_results": {"notes": ["Without the coupling, neither edge is a threefold level that lies clear of the other bands, so no split-off energy is given.", "The remaining notes are on the crystal's structure and ground state.", "The crystal lies 85 meV per atom above another structure of this formula, one built by analogy with a form of Cu₂ZrTe₃, in space group C2/m."]}, "run_times": {"this_property": ["r²SCAN single point, 2 runs (12 atoms): 9 s (48 k-points) and 20 s (168 k-points) on 4 vCPUs (AMD EPYC).", "r²SCAN single point with band energies (12 atoms, 100 k-points, bands at 168 k-points): 10 s on 16 vCPUs (AMD EPYC).", "r²SCAN single point with band energies, 2 runs (12 atoms, 100 k-points): 14 s (bands at 10 k-points) and 18 s (bands at 40 k-points) on 4 vCPUs (AMD EPYC).", "r²SCAN+SOC single point with band energies (12 atoms, 72 k-points, with a search for the band edges over many further k-points): 17 s on 16 vCPUs (AMD EPYC).", "Together these used 11 vCPU-minutes."]}}